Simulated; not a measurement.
{"material": "GaN with Be on 4.17% of the cation sites and Si on 4.17% of the cation sites, stress-free", "wanted": "its permittivity, stiffness and piezoelectric constants", "series": ["GaN with 2 X on cation sites and 2 Si on cation sites, in a cell of 48 formula units, stress-free: the element X changes", "GaN with 2 Be on cation sites and 2 X on cation sites, in a cell of 48 formula units, stress-free: the element X changes", "GaN with n Be on cation sites and n Si on cation sites, in a cell of 48 formula units, stress-free: the number n changes"], "method": "Plane-wave PAW DFT in our DFT code, at 0 K, in a neutral periodic cell of 48 formula units, Ga44Be2Si2N48, with a smooth cutoff centred at 570 eV (510 in HSE06). Structures were searched with the learned potential PET-MAD, and relaxed on the forces of r²SCAN+rVV10. The cations are in one fixed quasi-random arrangement. The cell's a and c are relaxed, and it keeps its hexagonal shape. Values in r²SCAN, PBEsol, LDA and HSE06 are each relaxed again in that functional, on its own lattice. Gaps are between the last filled and the first empty level on four k-points that include Γ, after a search for lower electronic states. Optical permittivities and Born charges are by perturbation theory, on k-points that our DFT code refines. The ions' harmonic response, the stiffness and the Berry phases are by finite differences on a shifted 2×2×2 k-mesh, and in HSE06 on those four points.", "definitions": "Permittivities are relative and at fixed strain, stiffnesses are at fixed field, and piezoelectric constants are the proper ones. All are those of one domain, with no part from moving walls, hopping defects or a change of phase. Axis 3 is c, from a cation to the anion that it bonds along c, and the tensors are averaged about it. d33f = e33/C33 and e31f = e31 − e33·C13/C33 are a clamped film's, kt² = e33²/(e33² + ε₀·ε33·C33), and the sound speed is the longitudinal one at open circuit. The effective polar frequency is that at which one vibration with all the Born charges' strength would give the ions' part of the permittivity. The shifts are means along axis 3, for a field or a strain along it, and linearity is tested only there. Coordinations are Hoppe's effective ones.", "known_errors": ["Mean errors of r²SCAN+rVV10 against measurements at room temperature, with marks that were set beforehand: undoped wurtzites' stiffness, 5% on 15 values (mark 10%); undoped wurtzites' piezoelectric constants, 17% on 6 values (mark 20%); undoped wurtzites' static permittivity, 8% on 5 values (mark 15%); d33 in wurtzite alloys other than AlScN, 57% on 4 values (mark 30%), which misses; their gain in d33, 37% on 6 changes with doping (mark 50%); wurtzites' optical permittivity, 12% on 11 values (mark 10%) and 37% on 5 changes with doping (mark 50%), which misses.", "For GaN alone, the sizes were off by these amounts: static permittivity +0 to +1% (2 values); stiffness −2 to +5% (5 values); optical permittivity +1% (1 value).", "Most alloys' measured values are films' or resonators', and laboratories differ by up to about half, so that error may not all be the method's. Strained films, GaN's piezoelectric constants and hosts other than AlN, GaN and ZnO weren't checked against measurements.", "Against denser k-meshes, in three alloys, the semilocal permittivities, stiffnesses and e33 moved by 0.2% at most, and the shears' e by under 2%.", "In 8 polar cells VASP, along our DFT code's patterns of shifts, differed on average by 12.6% in the ions' part of ε33, 1.2% in e33 and 0.3% in C33.", "In 12 nitride alloys, the standard deviation between two or three quasi-random arrangements was 0 to 8% in e33, 1 to 12% in d33f and 0 to 5% in ε33."], "phases": {"wurtzite": {"static_permittivity_33": {"r²SCAN+rVV10": 10.6, "r²SCAN": 10.7, "PBEsol": 11.23, "LDA": 10.75, "HSE06": 10.38}, "static_permittivity_11": {"r²SCAN+rVV10": 9.59, "r²SCAN": 9.66, "PBEsol": 10.14, "LDA": 9.75, "HSE06": 9.35}, "optical_permittivity_33": {"r²SCAN+rVV10": 5.45, "r²SCAN": 5.44, "PBEsol": 5.92, "LDA": 5.73, "HSE06": 5.16}, "optical_permittivity_11": {"r²SCAN+rVV10": 5.29, "r²SCAN": 5.28, "PBEsol": 5.73, "LDA": 5.55, "HSE06": 5.02}, "e33_C_per_m2": {"r²SCAN+rVV10": 0.75, "r²SCAN": 0.68, "PBEsol": 0.72, "LDA": 0.78, "HSE06": 0.73}, "e31_C_per_m2": {"r²SCAN+rVV10": -0.42, "r²SCAN": -0.38, "PBEsol": -0.41, "LDA": -0.45, "HSE06": -0.39}, "e15_C_per_m2": {"r²SCAN+rVV10": -0.28, "r²SCAN": -0.25, "PBEsol": -0.27, "LDA": -0.3, "HSE06": -0.26}, "d33_pm_per_V": {"r²SCAN+rVV10": 2.5, "r²SCAN": 2.3, "PBEsol": 2.5, "LDA": 2.6, "HSE06": 2.4}, "d31_pm_per_V": {"r²SCAN+rVV10": -1.3, "r²SCAN": -1.2, "PBEsol": -1.3, "LDA": -1.4, "HSE06": -1.2}, "d15_pm_per_V": {"r²SCAN+rVV10": -2.8, "r²SCAN": -2.5, "PBEsol": -2.9, "LDA": -3.1, "HSE06": -2.6}, "d33f_pm_per_V": {"r²SCAN+rVV10": 1.84, "r²SCAN": 1.7, "PBEsol": 1.86, "LDA": 1.89, "HSE06": 1.8}, "e31f_C_per_m2": {"r²SCAN+rVV10": -0.6, "r²SCAN": -0.54, "PBEsol": -0.58, "LDA": -0.64, "HSE06": -0.57}, "thickness_coupling_kt2_percent": {"r²SCAN+rVV10": 1.4, "r²SCAN": 1.2, "PBEsol": 1.3, "LDA": 1.5, "HSE06": 1.4}, "C33_GPa": {"r²SCAN+rVV10": 408, "r²SCAN": 403, "PBEsol": 386, "LDA": 413, "HSE06": 405}, "C11_GPa": {"r²SCAN+rVV10": 370, "r²SCAN": 367, "PBEsol": 349, "LDA": 371, "HSE06": 372}, "C12_GPa": {"r²SCAN+rVV10": 136, "r²SCAN": 131, "PBEsol": 128, "LDA": 138, "HSE06": 133}, "C13_GPa": {"r²SCAN+rVV10": 98, "r²SCAN": 94, "PBEsol": 92, "LDA": 100, "HSE06": 97}, "C44_GPa": {"r²SCAN+rVV10": 99, "r²SCAN": 100, "PBEsol": 94, "LDA": 99, "HSE06": 102}, "sound_speed_along_c_km_per_s": {"r²SCAN+rVV10": 8.33, "r²SCAN": 8.29, "PBEsol": 8.12, "LDA": 8.29, "HSE06": 8.32}, "gap_eV": {"r²SCAN+rVV10": 2.46, "r²SCAN": 2.46, "PBEsol": 1.98, "LDA": 2.21, "HSE06": 3.33}, "lattice_constants_A": {"r²SCAN+rVV10": [3.153, 5.135], "r²SCAN": [3.16, 5.146], "PBEsol": [3.158, 5.146], "LDA": [3.129, 5.102], "HSE06": [3.16, 5.138]}, "what_explains_them_in_r²SCAN+rVV10": {"c_over_a": 1.629, "mean_u": 0.3767, "least_and_most_buckling_of_a_column_A": [0.59, 0.71], "volume_per_cation_site_A3": 22.1, "density_g_per_cm3": 5.97, "by_element": {"Ga": {"coordination": 4.0, "bond_A": 1.94, "bader_charge_e": 1.67, "born_charge_11_33_e": [2.63, 2.76], "shift_against_N_pm_per_MV_per_cm": 0.23, "shift_against_N_pm_per_percent_of_strain": 0.86}, "Be": {"coordination": 3.9, "bond_A": 1.812, "bader_charge_e": 1.73, "born_charge_11_33_e": [1.85, 1.97], "shift_against_N_pm_per_MV_per_cm": 0.27, "shift_against_N_pm_per_percent_of_strain": -0.15}, "Si": {"coordination": 4.0, "bond_A": 1.775, "bader_charge_e": 3.14, "born_charge_11_33_e": [3.11, 3.2], "shift_against_N_pm_per_MV_per_cm": 0.14, "shift_against_N_pm_per_percent_of_strain": 0.42}, "N": {"coordination": 3.9, "bond_A": 1.923, "bader_charge_e": -1.73, "born_charge_11_33_e": [-2.62, -2.75]}}, "effective_polar_frequency_11_33_per_cm": [562, 539], "ions'_part_of_the_permittivity_33": {"linear": 5.15, "between fields of ±1 MV/cm": 5.15}, "with_the_ions_clamped": {"e33_C_per_m2": -0.86, "C33_GPa": 476}, "ions'_part_of_e33_C_per_m2": {"linear": 1.61, "between strains of ±0.5%": 1.61}}}}, "changes": {"from": "GaN, stress-free", "the wurtzite phase's static permittivity along c": {"r²SCAN+rVV10": 0.06, "r²SCAN": 0.07, "PBEsol": 0.04, "LDA": 0.05, "HSE06": 0.1, "methods_agree_on_the_sign": "too close to tell"}, "the wurtzite phase's e33, in C/m²": {"r²SCAN+rVV10": -0.04, "r²SCAN": -0.05, "PBEsol": -0.03, "LDA": -0.03, "HSE06": -0.04, "methods_agree_on_the_sign": "yes"}, "the wurtzite phase's d33 with its plane clamped, in pm/V": {"r²SCAN+rVV10": -0.12, "r²SCAN": -0.12, "PBEsol": -0.1, "LDA": -0.09, "HSE06": -0.12, "methods_agree_on_the_sign": "yes"}, "the wurtzite phase's thickness coupling kt², in %": {"r²SCAN+rVV10": -0.2, "r²SCAN": -0.2, "PBEsol": -0.2, "LDA": -0.2, "HSE06": -0.2, "methods_agree_on_the_sign": "yes"}, "the wurtzite phase's C33, in GPa": {"r²SCAN+rVV10": 4, "r²SCAN": 4, "PBEsol": 4, "LDA": 4, "HSE06": 4, "methods_agree_on_the_sign": "yes"}}, "r²SCAN+rVV10_structure_of_the_wurtzite_phase": {"cell_A": [[9.458, 0.0, 0.0], [0.0, 10.922, 0.0], [0.0, 0.0, 10.271]], "fractional_positions": {"Ga": "0.0010 0.9990 0.9999; 0.1683 0.2495 0.9994; 0.9995 0.1665 0.2500; 0.1696 0.4159 0.2506; 0.0057 0.9996 0.5004; 0.1725 0.2447 0.5007; 0.0001 0.1664 0.7505; 0.1706 0.4158 0.7466; 0.0012 0.4993 0.9993; 0.1682 0.7510 0.9990; 0.0004 0.6662 0.2510; 0.1701 0.9184 0.2563; 0.0017 0.5011 0.5024; 0.1688 0.7531 0.5016; 0.9996 0.6673 0.7505; 0.1717 0.9191 0.7457; 0.3337 0.0005 0.9988; 0.4991 0.2538 0.9949; 0.3357 0.1644 0.2549; 0.4972 0.4185 0.2507; 0.4947 0.2482 0.5061; 0.3371 0.1670 0.7459; 0.3368 0.4978 0.9938; 0.5008 0.7498 0.9989; 0.3337 0.6629 0.2509; 0.4991 0.9181 0.2561; 0.4974 0.7530 0.4985; 0.3359 0.6629 0.7466; 0.4963 0.9185 0.7454; 0.6651 0.0005 0.9994; 0.8327 0.2501 0.9997; 0.6651 0.1683 0.2505; 0.8333 0.4187 0.2511; 0.6602 0.0012 0.5009; 0.8332 0.2496 0.5016; 0.6628 0.1711 0.7496; 0.8282 0.4174 0.7497; 0.6621 0.4996 0.9950; 0.8310 0.7491 0.9999; 0.8308 0.9174 0.2521; 0.6624 0.4992 0.5040; 0.8331 0.7513 0.4988; 0.6637 0.6624 0.7486; 0.8316 0.9169 0.7496", "Be": "0.3338 0.9999 0.5022; 0.5036 0.4142 0.7470", "Si": "0.3347 0.4985 0.5041; 0.6656 0.6662 0.2507", "N": "0.9996 0.9973 0.1897; 0.1681 0.2493 0.1900; 0.0010 0.1685 0.4383; 0.1810 0.4222 0.4441; 0.9995 0.9991 0.6891; 0.1664 0.2494 0.6881; 0.0001 0.1665 0.9399; 0.1674 0.4168 0.9357; 0.0017 0.4996 0.1899; 0.1686 0.7504 0.1901; 0.0012 0.6679 0.4387; 0.1783 0.9199 0.4435; 0.9996 0.4998 0.6898; 0.1679 0.7487 0.6895; 0.9994 0.6674 0.9409; 0.1675 0.9167 0.9365; 0.3352 0.9986 0.1865; 0.5001 0.2537 0.1873; 0.3352 0.1562 0.4423; 0.4858 0.4228 0.4413; 0.3344 0.0019 0.6772; 0.4998 0.2618 0.6925; 0.3338 0.1663 0.9368; 0.5003 0.4176 0.9248; 0.3334 0.4998 0.1839; 0.5119 0.7430 0.1948; 0.3335 0.6518 0.4432; 0.4891 0.9195 0.4425; 0.3402 0.4962 0.6753; 0.5007 0.7494 0.6856; 0.3343 0.6662 0.9368; 0.4996 0.9153 0.9372; 0.6651 0.0003 0.1891; 0.8321 0.2524 0.1890; 0.6643 0.1698 0.4391; 0.8324 0.4185 0.4395; 0.6658 0.0021 0.6893; 0.8337 0.2504 0.6894; 0.6663 0.1669 0.9390; 0.8324 0.4178 0.9402; 0.6650 0.5132 0.1931; 0.8193 0.7427 0.1941; 0.6652 0.6664 0.4238; 0.8324 0.9185 0.4397; 0.6561 0.4954 0.6901; 0.8307 0.7483 0.6869; 0.6662 0.6667 0.9374; 0.8328 0.9156 0.9401"}}, "run_times": ["one phase's search with PET-MAD, and its r²SCAN+rVV10 relaxations in our DFT code, 2 runs (96 atoms): 126 to 135 s each on 8 vCPUs (AMD EPYC, Intel Xeon).", "r²SCAN+rVV10 relaxations and responses to fields and strains, for 1 phase, in our DFT code (96 atoms): 3,179 s on 16 vCPUs (AMD EPYC).", "the phases relaxed again in r²SCAN, in our DFT code, with steps from PET-MAD (96 atoms): 413 s on 8 vCPUs (Intel Xeon).", "r²SCAN relaxations and responses to fields and strains, for 1 phase, in our DFT code (96 atoms): 7,374 s on 16 vCPUs (Intel Xeon).", "the phases relaxed again in PBEsol, in our DFT code, with steps from PET-MAD (96 atoms): 75 s on 8 vCPUs (Intel Xeon).", "PBEsol relaxations and responses to fields and strains, for 1 phase, in our DFT code (96 atoms): 4,916 s on 16 vCPUs (Intel Xeon).", "the phases relaxed again in LDA, in our DFT code, with steps from PET-MAD (96 atoms): 116 s on 8 vCPUs (Intel Xeon).", "LDA relaxations and responses to fields and strains, for 1 phase, in our DFT code (96 atoms): 1,990 s on 16 vCPUs (AMD EPYC).", "HSE06 relaxations and responses to fields and strains, for 1 phase, in our DFT code (96 atoms): 7,789 s on 16 vCPUs (AMD EPYC)."]}